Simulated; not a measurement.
{"formula": "GdNi2P2", "space_group": "I4/mmm", "property": "electric field gradients and quadrupole couplings", "method": {"name": "r²SCAN", "program": "our DFT code", "known_error": "In our tests on 74 crystals, none a known magnet or with a U, 83 quadrupole couplings lay typically 10% from the measured ones, but small ones can be far off, and in four salts with nearly degenerate d orbitals Fe's Mössbauer splittings were mostly 1.6 to 3 times too large."}, "notes": ["The gradients are for atoms at rest. Vzz is the tensor's principal value of largest size. A coupling is the size of eQVzz/h, for the isotope's tabulated quadrupole moment Q (Stone, IAEA, INDC(NDS)-0833, 2021).", "Spin–orbit coupling is left out, which can move the gradients at and beside Gd. In our tests it moved some heavy elements' by next to nothing, and Bi's in Bi₂Se₃ by over half.", "The gradient at Ni is less sure than the known error says. In our repeats of gradients over 0.3 × 10²¹ V/m² that passed our other checks, our DFT code's and VASP's sizes differed by over a quarter at 17 of 48 sites of Ni and 12 of 44 of Ir, against 4% of all others.", "The gradient at Gd is less sure than the known error says: in our tests on three metals, Gd's was 0.4 to 1.6 times the measured one.", "The gradients are those of the magnetic state, whose order, uneven filling of the orbitals or slight distortion can give a site a gradient or an asymmetry that the structure's symmetry forbids. Where it makes a site's atoms differ, the largest is given. An NQR line leaves out the hyperfine field of that order, which would split it.", "The remaining notes are on the crystal's structure and ground state.", "r²SCAN can choose the wrong magnetic order in a metal."], "caution": "Some of these results are doubtful; see the notes after them.", "structure": {"cell": {"a": 3.885, "c": 9.359}, "sites": [["Gd", "2a", 0, 0, 0], ["Ni", "4d", 0, 0.5, 0.25], ["P", "4e", 0, 0, 0.3748]], "relaxed_in": "r²SCAN", "starting_structure": "a calculated one from the Materials Project"}, "values": {"sites": {"Gd": {"Vzz_1e21_V_per_m2": -2.91, "asymmetry": 0.01, "Vzz_axis": "along c", "isotope": "155Gd", "quadrupole_coupling_size_MHz": 89.3, "highest_NQR_line_MHz": 44.6}, "Ni": {"Vzz_1e21_V_per_m2": 1.34, "asymmetry": 0.03, "isotope": "61Ni", "quadrupole_coupling_size_MHz": 5.24, "highest_NQR_line_MHz": 2.62}, "P": {"Vzz_1e21_V_per_m2": 6.67, "asymmetry": 0.0}}}, "ground_state": {"method": "r²SCAN", "program": "our DFT code", "energy_above_hull_meV_per_atom": 0, "magnetic_order": "antiferromagnetic"}, "notes_on_the_results": {"notes": ["At Ni and P, a coarser mesh of k-points may change the gradient by up to a quarter, or by 0.04 × 10²¹ V/m² where it is small."]}, "run_times": {"this_property": ["Our DFT code, r²SCAN single point with electric field gradients, 2 runs (10 atoms, spin-polarised): 50 s (1,512 k-points) and 95 s (3,240 k-points) on 16 vCPUs (AMD EPYC)."]}}